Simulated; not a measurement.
{"formula": "B6P", "space_group": "R-3m", "property": "the gap in a hybrid that is tuned to an exact condition in this crystal", "method": {"name": "an optimally tuned hybrid, starting from the crystal as relaxed in r²SCAN", "program": "Our DFT code; Quantum ESPRESSO 7.5 and the patched development version 8.0dev_s227 for the tuning; Wannier90 4.0.3", "run_in": "an optimally tuned hybrid", "in_general": "It is a PBE-based variant of Wing et al.'s hybrid (arXiv:2012.03278). Exact exchange has a share 1/ε∞ at long range. At short range it is tuned until removing an electron from a valence Wannier function costs its level's depth. Elements beyond Ni bring spin–orbit coupling. On 16 simple solids' measured cells, ours missed measured gaps by 0.13 eV on average, 0.4 at worst, allowing for omitted zero-point motion. Quantum ESPRESSO gives the energies, Wannier90 the function, pydefect the images' term and our DFT code the bands. Our own scripts find the share and the function's level and spread, and take spin–orbit coupling and off-mesh edges from a simpler hybrid.", "caveats": ["With r²SCAN's permittivity in place of a hybrid's, this version's gaps lay 0.1 eV under the published method's on average in 16 solids, and 0.3 eV under at most."]}, "notes": ["The crystal as relaxed in r²SCAN was calculated, with no atom moved, in a hybrid based on PBE whose share of exact exchange changes smoothly with the distance between electrons, from one value to another, and is half-way at 1.3 Å. That distance, set by a range parameter of 0.2 per bohr, is held fixed. Quantum ESPRESSO and Wannier90 tuned the share, and our DFT code gave the bands."], "structure": {"cell": {"a": 5.98, "c": 11.829}, "sites": [["B", "18h", 0.1046, 0.8954, 0.3826], ["B", "18h", 0.1555, 0.8445, 0.5284], ["P", "6c", 0, 0, 0.0949]], "relaxed_in": "r²SCAN", "starting_structure": "a calculated one from the Materials Project"}, "values": {"band_gap_by_the_optimally_tuned_hybrid_in_eV": 3.45, "excess_of_the_least_direct_gap_over_the_band_gap_by_the_optimally_tuned_hybrid_in_eV": 0.26, "tuned_share_of_exact_exchange_at_short_range_in_%": 24.7, "spread_of_the_Wannier_function_that_it's_tuned_on_in_Å²": 1.23}, "notes_on_the_results": {"notes": ["At long range the share is 13.7%, the inverse of the electronic permittivity, which by perturbation theory in r²SCAN is 7.29, the mean of the principal values 7.27, 7.30 and 7.30.", "The share at short range was tuned on a Wannier function of the topmost isolated valence bands (11 per formula unit). Of the functions nearest to B, which make up 91% of the levels near the valence top, it had the highest mean level in a first trial. Its centre is 0.87 Å from B and 0.87 Å from another B, and its spread is 1.23 Å².", "In exact theory, taking an electron out of the highest filled level costs just that level's depth. A solid's bands are too spread out to show whether a hybrid obeys this, so it is asked of the function. In a cell of 84 atoms, with 0.31 eV added for the hole's periodic images, taking the electron out cost 0.11 eV more than the depth at a share of 21%, and 0.01 eV less than the depth at a share of 25%. A straight line through those gives the tuned share, 24.7%. An error of a tenth in the images' term would move that by 1.1 points.", "Band gap in the tuned hybrid, without spin–orbit coupling: 3.45 eV, indirect, from the zone-boundary point k = (0, 0, 1.5) to the zone-boundary point k = (0.5, 0, 0.5). The least direct gap is 3.71 eV, at the zone-boundary point k = (0.5, 0, 0.5). Here k is in the reciprocal axes of the conventional cell."]}, "run_times": {"this_calculation": ["Our DFT code, r²SCAN DFPT permittivity and Born charges with their ground state (14 atoms, 5×5×5 k-mesh, further k-points of its own for the field's response): 12 s on 16 vCPUs (Intel Xeon).", "pydefect, image-charge correction: 2 s on 4 vCPUs (AMD EPYC).", "Our DFT code, PBE-based global hybrid single point with band energies (14 atoms, 80 k-points, bands at 4 k-points): 38 s on 16 vCPUs (Intel Xeon).", "Our DFT code, range-separated hybrid single point (14 atoms, 80 k-points): 17 s on 16 vCPUs (Intel Xeon)."]}}